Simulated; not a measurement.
{"formula": "Zr2Fe21B6", "space_group": "Fm-3m", "property": "magnetic ground state among collinear orders", "method": {"name": "r²SCAN", "program": "dft", "known_error": "On metals of V to Ni other than oxides and halides in our tests, it told rightly whether a magnet has a net moment or is an antiferromagnet in 82 of 96, made strong magnets' net moments 14% too large on average, and gave moments to 13 of 22 that have no magnetic order. Its competing phases and elements may have used any of our builds. Put on one zero, their energies agreed within 0.13 meV per atom in nine of ten, but about one magnetic run in fifty ended in another state."}, "notes": ["The moments are spins alone, and a site's is that within a sphere whose radius is about 0.4 of its atom's shortest bond.", "A label such as Fe1 counts that element's sites, in the structure's order.", "Moments that are too large can reverse the polarisation's sign, as they do in iron.", "r²SCAN puts the magnetic metals Cr, Fe and Co too low in energy beside many of their compounds, so one that has been made can seem unstable, most of all where that element is among its competing phases.", "In our tests r²SCAN made most magnetic metals' net moments too large, a few by over half. A weak moment can be several times too large, and even a large one may not be real."], "caution": "Some of these results are doubtful; see the notes after them.", "values": {"magnetic_order": "ferrimagnetic", "kind_of_order_is_decided_in_this_method": true, "net_moment_μB_per_formula_unit": 49.18, "magnetisation_T": 1.81, "site_moments_μB": {"Zr": -0.53, "Fe1": 2.97, "Fe2": 2.29, "Fe3": 2.67, "B": -0.21}, "spin_polarisation_at_fermi_level_percent": -48, "list_of_orders": [{"order": "parallel spins on Fe1, Fe2 and Fe3 with Zr opposed", "energy_meV_per_magnetic_atom": 0}, {"order": "spins opposed in none of the Fe3–Fe3 pairs at 2.38 Å, none of the Fe2–Fe2 pairs at 2.44 Å, all of the Fe1–Fe3 pairs at 2.64 Å and none of the Fe2–Fe3 pairs at 2.71 Å", "energy_meV_per_magnetic_atom": 36}, {"order": "spins opposed in none of the Fe3–Fe3 pairs at 2.38 Å, none of the Fe2–Fe2 pairs at 2.44 Å, 1/3 of the Fe1–Fe3 pairs at 2.64 Å and 1/3 of the Fe2–Fe3 pairs at 2.71 Å", "energy_meV_per_magnetic_atom": 178}, {"order": "spins opposed in all of the Fe3–Fe3 pairs at 2.38 Å, none of the Fe2–Fe2 pairs at 2.44 Å, half of the Fe1–Fe3 pairs at 2.64 Å and half of the Fe2–Fe3 pairs at 2.71 Å", "energy_meV_per_magnetic_atom": 288}]}, "structure": {"cell": {"a": 10.825}, "sites": [["Zr", "8c", 0.25, 0.25, 0.25], ["Fe", "4a", 0, 0, 0], ["Fe", "32f", 0.3874, 0.3874, 0.3874], ["Fe", "48h", 0, 0.1721, 0.1721], ["B", "24e", 0.2717, 0, 0]], "relaxed_in": "r²SCAN", "starting_structure": "a calculated one from the Alexandria database"}, "ground_state": {"method": "r²SCAN", "program": "dft", "energy_above_hull_meV_per_atom": 91}, "notes_on_the_results": {"notes": ["By their coarse meshes of k-points, the list's energies can be several meV off.", "The polarisation is averaged over about 0.1 eV, and is negative since it favours the minority spin.", "This is the lowest state found from 18 collinear starts. The list's distances and energies, per Fe, are from rougher runs with fewer k-points, on the structure relaxed from parallel spins. With the two compared states relaxed and with the full k-points, the best other state whose large spins aren't parallel lies 35 meV per Fe higher. The list leaves out further states, from +196 up."]}}